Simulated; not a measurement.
{"formula": "CuO", "space_group": "C2/c", "property": "the optical frequencies, with the atoms that move in each", "method": {"name": "lattice dynamics at Γ, starting from the crystal as relaxed in revTPSS", "program": "VASP 6.6.1", "run_in": "revTPSS", "as_run": ["VASP calculated the vibrations at Γ from displacements in revTPSS, for the relaxed crystal, in its magnetic order and averaged over that order's domains."], "in_general": "The harmonic frequencies at the zone centre of the primitive cell are calculated in the ground state's own method and magnetic order, for a metal or an insulator. They leave out the longitudinal shift, anharmonicity and the rest of the zone, so they can't show that a crystal is stable. Against 15 or more crystals' measurements, r²SCAN's and HSE06's highest frequency was typically 2 or 3% off, more if soft. Our DFT code gives the force constants, or VASP the forces on displaced atoms, from which our own scripts take them. The scripts impose the crystal's symmetry and the acoustic sum rule, and find the modes.", "caveats": ["The ground state's runs didn't search the filling of the open d or f shell, so a state of lower energy, perhaps with a gap, may have been missed."]}, "structure": {"cell": {"a": 4.402, "b": 3.772, "c": 5.135, "beta": 97.94}, "sites": [["Cu", "4c", 0.25, 0.25, 0], ["O", "4e", 0, 0.0494, 0.25]], "relaxed_in": "revTPSS", "starting_structure": "a measured one from the Crystallography Open Database"}, "values": {"lowest_optical_vibration_at_Γ_in_cm⁻¹": 156, "highest_vibration_at_Γ_without_the_longitudinal_shift_in_cm⁻¹": 549}, "notes_on_the_results": {"notes": ["VASP calculated the vibrations at Γ from displacements in revTPSS, for the relaxed crystal, in its magnetic order and averaged over that order's domains.", "Optical vibrations at Γ in cm⁻¹, each with the element that has the largest share of its kinetic energy: 156 (94% Cu), 164 (93% Cu), 301 (100% Cu), 314 (100% O), 328 (100% O), 466 (72% O), 493 (74% O), 525 (80% O), 549 (100% O).", "Each element's frequency in cm⁻¹, if one of its atoms moved in every primitive cell, all in step, with the other atoms held, as a root mean square over sites and directions: Cu 230 and O 422. That leaves out the forces between an atom and its own copies, the nearest 2.9 Å away, so an atom that moved alone could be far faster. The root mean square of all the frequencies at Γ, with the three acoustic ones as zero, is 340 cm⁻¹."]}, "run_times": {"this_calculation": ["VASP, revTPSS forces in one displaced cell for Γ phonons, 12 runs (8 atoms, 1,120 k-points, spin-polarised): 13 to 28 min each on 16 vCPUs, summing to 3.9 h."]}}